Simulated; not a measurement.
{"formula": "Ca3Au8Sb", "space_group": "R3m", "property": "Mössbauer parameters", "of": {"nucleus": "197Au"}, "method": {"name": "r²SCAN", "program": "dft", "known_error": "Those of linear gold(I) were 11 to 38% too small, and those of square-planar gold(III) up to 1.9 mm/s off, most of all where the measured one is near zero."}, "notes": ["Spin–orbit coupling is left out, which can move the gradients at and beside Au and Sb. In our tests it moved some heavy elements' by next to nothing, and Bi's in Bi₂Se₃ by over half."], "structure": {"cell": {"a": 5.6, "c": 27.998}, "sites": [["Ca", "3a", 0, 0, 0], ["Ca", "3a", 0, 0, 0.1297], ["Ca", "3a", 0, 0, 0.5161], ["Au", "3a", 0, 0, 0.32], ["Au", "3a", 0, 0, 0.8192], ["Au", "9b", 0.1648, 0.8352, 0.4057], ["Au", "9b", 0.1687, 0.8313, 0.9], ["Sb", "3a", 0, 0, 0.6364]], "relaxed_in": "r²SCAN", "starting_structure": "a calculated one from the Alexandria database"}, "values": {"sites": {"Au1": {"isomer_shift_mm_per_s": null, "quadrupole_splitting_mm_per_s": -2.14, "Vzz_1e21_V_per_m2": -20.2, "asymmetry": 0, "Vzz_axis": "along c"}, "Au2": {"isomer_shift_mm_per_s": null, "quadrupole_splitting_mm_per_s": -2.88, "Vzz_1e21_V_per_m2": -27.1, "asymmetry": 0, "Vzz_axis": "along c"}, "Au3": {"isomer_shift_mm_per_s": null, "quadrupole_splitting_mm_per_s": -2.42, "Vzz_1e21_V_per_m2": -22.7, "asymmetry": 0.2, "Vzz_axis": "at 36° to its shortest bond (to Au)"}, "Au4": {"isomer_shift_mm_per_s": null, "quadrupole_splitting_mm_per_s": -2.74, "Vzz_1e21_V_per_m2": -25.8, "asymmetry": 0.04, "Vzz_axis": "at 32° to its shortest bond (to Au)"}}}, "ground_state": {"method": "r²SCAN", "program": "dft", "energy_above_hull_meV_per_atom": 104, "magnetic_order": "none"}, "notes_on_the_results": {"notes": ["The parameters are for atoms at rest. Velocities are for the γ ray of 77.3 keV. The splitting has the sign of eQVzz, for the ground level's tabulated quadrupole moment Q of +547 mb (Stone, IAEA, INDC(NDS)-0833, 2021). A site's number counts its element's sites in the structure's order.", "At Au1 the isomer shift comes out as +1.18 mm/s.", "At Au2 the isomer shift comes out as +1.96 mm/s.", "At Au3 the isomer shift comes out as +1.90 mm/s.", "At Au4 the isomer shift comes out as +2.07 mm/s.", "By Löwdin's projections in the DFT code, Au2's d orbitals hold 9.71 electrons, and dxy + dx²−y² − (dxz + dyz)/2 − dz² is +0.03, with z along the axis of Vzz; Au3's d orbitals hold 9.70 electrons, and dxy + dx²−y² − (dxz + dyz)/2 − dz² is +0.03, with z along the axis of Vzz; Au4's d orbitals hold 9.71 electrons, and dxy + dx²−y² − (dxz + dyz)/2 − dz² is +0.02, with z along the axis of Vzz. These counts move charge from anions to cations, so they compare only between sites with like neighbours, and to about 0.03 electron. A positive imbalance makes Vzz more positive, but uneven p orbitals, which aren't counted, often outweigh it.", "The isomer shift is against a source in Pt, from the density at the nucleus by a straight line that is fitted to the measured shifts of 12 sites. It misses those by nearly a fifth of their range, so the shift isn't given as a value."]}, "run_times": {"this_property": ["r²SCAN single point with electric field gradients (12 atoms, 864 k-points): 75 s on 4 vCPUs (Intel Xeon).", "r²SCAN single point with electric field gradients on a coarser k-mesh as a check (12 atoms, 392 k-points): 40 s on 4 vCPUs (Intel Xeon).", "r²SCAN single point (12 atoms, 392 k-points): 1.9 min on 4 vCPUs (Intel Xeon).", "Together these used 15 vCPU-minutes."]}}